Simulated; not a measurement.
{"material": "amorphous Si₀.₇Lu₀.₃O₁.₈₅ on 4H-SiC", "family": "amorphous insulators on GaN and silicon carbide", "design": {"channel": "4H-SiC", "host": "Si", "guest": "Lu", "share": 0.3, "nitrogen": 0}, "what": "one cell of amorphous Si₀.₇Lu₀.₃O₁.₈₅", "formula": "Lu12O74Si28", "method": "Quenched from the melt with the learned potential PET-MAD, which also gave the vibrations, and relaxed with its cell in r²SCAN (our DFT code). The gap with vibrations is from one snapshot, so its difference from the gap at rest is noisy. A gap is at Γ. It passes over one filled level for every 20 anions, and up to as many empty ones that are spread over fewer than ten atoms. The optical permittivity is from r²SCAN in VASP.", "check_against_measurements": {"summary": "Barriers for holes were compared with 18 photoemission values from three groups, mostly of simple oxides on GaN. A change of insulator within one group's values was 0.63 eV off, against 1.03 eV for predicting no change, but among the metal oxides alone it was hardly better than predicting no change. Barriers for electrons failed the same check (1.6 eV off, no better than no change), and oxynitrides, the interface's own dipole and the other properties are unchecked.", "properties": {"barrier for holes": {"bar": "missed, with an error in a change of 0.63 eV, where 0.5 was allowed and predicting no change gives 1.03", "least_change_taken_as_resolved": "0.65 eV"}}, "failed": {"barrier for electrons": "an error in a change of 1.63 eV, against a bar of 0.50 and 1.60 for predicting no change"}}, "known_limit": "Against 12 measured cases on GaN and SiC, ten of this method's conduction edges were within about 0.8 eV, as often high as low. MgO's was about 3 eV too low, and that of an oxide of Al and Ti 1.5 eV too high. So a change in the barrier for electrons between insulators was no better than predicting none.", "caveats": ["By our own rule, a cell is partly crystallised if its cations' strongest Bragg peak is over half a perfect crystal's. Glassy ones have 0.15 to 0.4 of it, and some lie between.", "The hybrid's gaps of these glasses can miss those of real films by about 2 eV either way. Silica's is 9.9 eV against a measured 8.9 (Afanas'ev and Stesmans, 2000), and MgO's barriers on GaN are 2.3 eV for holes and 0.1 for electrons, against a measured 1.2 and 2.8 (Supardan and colleagues, 2019)."], "quench_ps": 13.8, "partly_crystallised": false, "density_g_cm3": 4.171, "optical_permittivity_zz": 2.52, "gap_ev": {"r2scan": 4.983, "hse06": 6.139, "dielectric_dependent_pbe0": 8.366, "dielectric_dependent_pbe0_with_vibrations": 8.016}, "cations": {"Lu": {"anions_around": 6.167, "median_bond_angstrom": 2.244}, "Si": {"anions_around": 4.036, "median_bond_angstrom": 1.627}}, "largest_force_left_ev_angstrom": 0.02, "structure_from_learned_potential": {"lattice_angstrom": [[11.77, 0.0, 0.0], [0.0, 11.77, 0.0], [0.0, 0.0, 11.77]], "sites_fractional": [["O", 0.056, 0.4154, 0.9004], ["O", 0.7433, 0.1623, 0.0643], ["O", 0.7645, 0.4252, 0.9561], ["Si", 0.6824, 0.8345, 0.9376], ["Lu", 0.4404, 0.3054, 0.8407], ["O", 0.2044, 0.5783, 0.8818], ["O", 0.5469, 0.8166, 0.9149], ["Si", 0.1506, 0.8585, 0.3806], ["Si", 0.4733, 0.1467, 0.3175], ["O", 0.2999, 0.5522, 0.5566], ["Lu", 0.9962, 0.2981, 0.5764], ["O", 0.0282, 0.8805, 0.3102], ["O", 0.9762, 0.8738, 0.8176], ["Lu", 0.6564, 0.2166, 0.6416], ["Si", 0.7273, 0.3777, 0.8325], ["Lu", 0.0236, 0.9952, 0.0088], ["Si", 0.7959, 0.9599, 0.5443], ["O", 0.138, 0.7724, 0.4809], ["Si", 0.2764, 0.688, 0.8476], ["O", 0.4308, 0.4474, 0.723], ["O", 0.3285, 0.3375, 0.5509], ["O", 0.0433, 0.6679, 0.2464], ["Si", 0.4085, 0.314, 0.1302], ["Si", 0.9733, 0.3189, 0.2848], ["O", 0.084, 0.2754, 0.2182], ["O", 0.0176, 0.2131, 0.7515], ["O", 0.1315, 0.9625, 0.661], ["Lu", 0.6168, 0.4942, 0.047], ["O", 0.4036, 0.0449, 0.2556], ["Si", 0.4561, 0.7219, 0.9585], ["O", 0.7568, 0.7923, 0.8291], ["O", 0.8147, 0.3128, 0.5796], ["O", 0.9085, 0.7135, 0.6871], ["O", 0.27, 0.3686, 0.9149], ["O", 0.1506, 0.1272, 0.9813], ["Si", 0.9364, 0.2183, 0.8641], ["Si", 0.679, 0.9901, 0.3218], ["O", 0.5838, 0.4987, 0.8724], ["O", 0.9258, 0.6657, 0.911], ["O", 0.424, 0.5014, 0.3463], ["O", 0.5673, 0.6152, 0.6727], ["O", 0.6228, 0.2893, 0.8049], ["O", 0.7889, 0.0102, 0.4068], ["Si", 0.9848, 0.7867, 0.2105], ["O", 0.5989, 0.6659, 0.4681], ["O", 0.3258, 0.421, 0.1604], ["O", 0.9519, 0.2383, 0.3946], ["O", 0.3209, 0.0046, 0.0469], ["O", 0.018, 0.8401, 0.0917], ["O", 0.3224, 0.7625, 0.9578], ["Si", 0.2885, 0.1242, 0.9848], ["Si", 0.5783, 0.7431, 0.3599], ["O", 0.6033, 0.1037, 0.3372], ["O", 0.8619, 0.2959, 0.2001], ["Si", 0.6775, 0.0414, 0.0742], ["O", 0.7215, 0.9827, 0.192], ["O", 0.2737, 0.1214, 0.5894], ["O", 0.9761, 0.4546, 0.3134], ["O", 0.8494, 0.7674, 0.229], ["Lu", 0.7253, 0.6835, 0.6123], ["Si", 0.749, 0.6987, 0.1644], ["O", 0.3257, 0.6454, 0.1954], ["Lu", 0.9225, 0.515, 0.9958], ["O", 0.7911, 0.542, 0.526], ["O", 0.9408, 0.0838, 0.1481], ["O", 0.2221, 0.7506, 0.7449], ["O", 0.4752, 0.2005, 0.6559], ["O", 0.4279, 0.8473, 0.1514], ["O", 0.9486, 0.2587, 0.0015], ["O", 0.1622, 0.992, 0.4309], ["O", 0.6162, 0.3865, 0.5585], ["O", 0.5083, 0.6345, 0.0446], ["Si", 0.2313, 0.4383, 0.5792], ["Si", 0.1798, 0.4464, 0.8461], ["Si", 0.7454, 0.4325, 0.5872], ["Si", 0.1645, 0.0487, 0.5612], ["O", 0.7795, 0.5728, 0.1193], ["O", 0.4411, 0.753, 0.35], ["Lu", 0.0816, 0.7855, 0.6465], ["Si", 0.4239, 0.9841, 0.1332], ["O", 0.9329, 0.9388, 0.5442], ["Lu", 0.474, 0.519, 0.5197], ["O", 0.3631, 0.149, 0.8771], ["Lu", 0.1419, 0.3249, 0.0568], ["O", 0.7088, 0.9677, 0.9627], ["O", 0.4714, 0.2598, 0.2403], ["O", 0.1859, 0.4238, 0.7122], ["Lu", 0.9631, 0.033, 0.7114], ["Si", 0.3577, 0.7685, 0.2439], ["O", 0.5397, 0.0426, 0.0834], ["Si", 0.8723, 0.1963, 0.1063], ["O", 0.313, 0.2225, 0.086], ["O", 0.0628, 0.49, 0.1145], ["O", 0.1165, 0.4047, 0.5142], ["O", 0.9194, 0.0815, 0.886], ["O", 0.8258, 0.2785, 0.8136], ["O", 0.7164, 0.7698, 0.0513], ["O", 0.424, 0.1709, 0.4401], ["Si", 0.3227, 0.5212, 0.2603], ["O", 0.7518, 0.4649, 0.7267], ["O", 0.05, 0.1265, 0.5479], ["O", 0.7192, 0.8542, 0.5657], ["Si", 0.0697, 0.5326, 0.2467], ["Si", 0.8957, 0.7588, 0.8172], ["Lu", 0.9749, 0.0573, 0.3844], ["O", 0.4193, 0.6462, 0.8343], ["O", 0.6399, 0.6899, 0.2476], ["O", 0.6169, 0.8771, 0.3606], ["Si", 0.5057, 0.5482, 0.7722], ["O", 0.5007, 0.3479, 0.0356], ["O", 0.7778, 0.0674, 0.631], ["O", 0.1923, 0.513, 0.3043], ["O", 0.2456, 0.8379, 0.2845], ["Si", 0.3761, 0.2098, 0.5627]]}, "structure_after_r2scan": {"lattice_angstrom": [[11.53, -0.082, -0.059], [-0.082, 11.919, -0.033], [-0.059, -0.033, 11.792]], "sites_fractional": [["O", 0.0414, 0.4292, 0.891], ["O", 0.7302, 0.1722, 0.0693], ["O", 0.7599, 0.4271, 0.9553], ["Si", 0.6798, 0.8446, 0.9456], ["Lu", 0.4195, 0.2974, 0.8346], ["O", 0.2158, 0.5671, 0.8795], ["O", 0.5411, 0.8314, 0.9245], ["Si", 0.1481, 0.8477, 0.3825], ["Si", 0.4649, 0.1602, 0.3169], ["O", 0.3478, 0.4955, 0.5492], ["Lu", 0.0252, 0.2948, 0.5779], ["O", 0.022, 0.8728, 0.3178], ["O", 0.9741, 0.8824, 0.8318], ["Lu", 0.6875, 0.2282, 0.6467], ["Si", 0.7092, 0.3996, 0.8278], ["Lu", 0.0045, 0.9878, 0.0027], ["Si", 0.7991, 0.9662, 0.5515], ["O", 0.1387, 0.7604, 0.481], ["Si", 0.2761, 0.6823, 0.8442], ["O", 0.4017, 0.4598, 0.7661], ["O", 0.3468, 0.2866, 0.6377], ["O", 0.0354, 0.6613, 0.2463], ["Si", 0.4006, 0.3133, 0.1182], ["Si", 0.9826, 0.3103, 0.288], ["O", 0.09, 0.2714, 0.2135], ["O", 0.0075, 0.2213, 0.7553], ["O", 0.1417, 0.9526, 0.667], ["Lu", 0.6097, 0.4963, 0.0428], ["O", 0.3947, 0.0529, 0.2614], ["Si", 0.4539, 0.7292, 0.9559], ["O", 0.7514, 0.8022, 0.8355], ["O", 0.8452, 0.3352, 0.5749], ["O", 0.9024, 0.7244, 0.6951], ["O", 0.2457, 0.3504, 0.9002], ["O", 0.1358, 0.1169, 0.9737], ["Si", 0.9146, 0.2221, 0.8596], ["Si", 0.6716, 0.0042, 0.3316], ["O", 0.6015, 0.5168, 0.8614], ["O", 0.9214, 0.674, 0.916], ["O", 0.4417, 0.5052, 0.3197], ["O", 0.5602, 0.6011, 0.66], ["O", 0.6015, 0.3149, 0.7884], ["O", 0.787, 0.0168, 0.416], ["Si", 0.9782, 0.7818, 0.2155], ["O", 0.6079, 0.6834, 0.4647], ["O", 0.3205, 0.4214, 0.1483], ["O", 0.9676, 0.2286, 0.3976], ["O", 0.3078, 0.0043, 0.0543], ["O", 0.0082, 0.839, 0.0987], ["O", 0.3154, 0.7591, 0.9556], ["Si", 0.276, 0.1162, 0.982], ["Si", 0.5728, 0.7593, 0.3603], ["O", 0.5954, 0.1163, 0.3476], ["O", 0.8647, 0.2916, 0.2068], ["Si", 0.6707, 0.0489, 0.0827], ["O", 0.7146, 0.9953, 0.2025], ["O", 0.3118, 0.0764, 0.5801], ["O", 0.9876, 0.4442, 0.3229], ["O", 0.8413, 0.7645, 0.2396], ["Lu", 0.7208, 0.6937, 0.6176], ["Si", 0.7388, 0.7034, 0.1669], ["O", 0.3284, 0.6475, 0.1852], ["Lu", 0.9172, 0.5222, 0.9955], ["O", 0.7974, 0.5612, 0.5262], ["O", 0.9312, 0.0854, 0.1371], ["O", 0.2127, 0.7359, 0.7411], ["O", 0.5264, 0.1538, 0.6166], ["O", 0.4241, 0.8537, 0.1578], ["O", 0.9357, 0.2639, 0.9966], ["O", 0.1653, 0.9772, 0.4359], ["O", 0.6372, 0.3915, 0.5486], ["O", 0.5078, 0.6386, 0.036], ["Si", 0.2661, 0.3977, 0.5922], ["Si", 0.1697, 0.4441, 0.836], ["Si", 0.7659, 0.4459, 0.584], ["Si", 0.1828, 0.0322, 0.5656], ["O", 0.7661, 0.5778, 0.123], ["O", 0.4321, 0.7543, 0.3547], ["Lu", 0.0747, 0.7846, 0.6427], ["Si", 0.4143, 0.9885, 0.1405], ["O", 0.9379, 0.9375, 0.5487], ["Lu", 0.5126, 0.5196, 0.4883], ["O", 0.3528, 0.1352, 0.8739], ["Lu", 0.1273, 0.3213, 0.0474], ["O", 0.7105, 0.9746, 0.975], ["O", 0.4701, 0.2614, 0.2257], ["O", 0.1702, 0.4258, 0.6975], ["Lu", 0.976, 0.0387, 0.7168], ["Si", 0.354, 0.7677, 0.242], ["O", 0.5304, 0.0467, 0.087], ["Si", 0.8658, 0.1996, 0.1056], ["O", 0.3018, 0.2222, 0.0756], ["O", 0.0559, 0.4845, 0.1167], ["O", 0.176, 0.3465, 0.5015], ["O", 0.902, 0.0873, 0.8795], ["O", 0.8004, 0.2804, 0.8087], ["O", 0.7191, 0.7768, 0.0544], ["O", 0.4069, 0.2075, 0.4306], ["Si", 0.3276, 0.5229, 0.2459], ["O", 0.7632, 0.4745, 0.7234], ["O", 0.0753, 0.1206, 0.5587], ["O", 0.716, 0.8668, 0.5804], ["Si", 0.0699, 0.5288, 0.248], ["Si", 0.8918, 0.7682, 0.8259], ["Lu", 0.9835, 0.0508, 0.3959], ["O", 0.4261, 0.6631, 0.8258], ["O", 0.6247, 0.7071, 0.2445], ["O", 0.605, 0.8925, 0.3676], ["Si", 0.4996, 0.5521, 0.7708], ["O", 0.4894, 0.3493, 0.0197], ["O", 0.8006, 0.0771, 0.6343], ["O", 0.1992, 0.5185, 0.3008], ["O", 0.2366, 0.8294, 0.2806], ["Si", 0.4023, 0.1809, 0.5663]]}, "run_times": ["r²SCAN and HSE06 on the channel's crystal in our DFT code (8 atoms): 8 s on 16 vCPUs (Intel Xeon).", "melt, quench and vibrations of the glass with PET-MAD, 6 runs (114 atoms): 1,814 to 2,369 s each on 4 vCPUs (AMD EPYC).", "r²SCAN relaxation of the glass in our DFT code, 6 runs (114 atoms): 344 to 899 s each on 16 vCPUs (Intel Xeon).", "levels of the glass in our DFT code, once with HSE06 and twice with dielectric-dependent PBE0, 6 runs (114 atoms): 477 to 920 s each on 16 vCPUs (Intel Xeon).", "melt and quench of the insulator on the channel with PET-MAD, 10 runs (277 atoms): 853 to 2,072 s each on 16 vCPUs (AMD EPYC, Intel Xeon).", "r²SCAN relaxation of the stack in our DFT code, 10 runs (373 atoms): 200 to 571 s each on 16 vCPUs (Intel Xeon)."]}